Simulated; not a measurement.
{"material": "ScGa₂ on α-Ga₂O₃(0001)", "family": "contacts to zinc oxide and gallium oxide", "design": {"semiconductor": "alpha-Ga2O3", "face": "(0001)", "contact": "ScGa2"}, "name": "ScGa₂ on α-Ga₂O₃(0001)", "semiconductor": "alpha-Ga2O3", "semiconductor_face": "(0001)", "contact": "ScGa2", "contact_structure": "relaxed from COD 1523235", "contact_space_group": "Imma", "spin": "none, so any magnetic order is left out", "terminating_element": null, "segregated_element": null, "method": "Periodic cells of alternating semiconductor and contact, each with two interfaces and its own orientation of the contact, which takes the strain. The learned potential PET-MAD chose each cell's endings and arrangement. Our DFT code then relaxed all but the semiconductor's middle in r²SCAN (PAW, 480 eV). A barrier joins r²SCAN's Fermi level to the bulk's HSE06 band edges through the electrostatic potential in that middle, with spin–orbit coupling in the valence edge. It and the interface energy are means of the cell's two interfaces. The interface energy is against the bulk semiconductor and the strained contact, whose strain energy is the learned potential's, at the chemical potentials given, which are in the middle of any range that is left free, and against the pure element for any added atoms. That with no reservoir has each cell at the potentials that favour it least, of those that the two crystals allow. A relaxation has settled once its forces are under 0.12 eV/Å and the next step promises under 0.03 eV, or once they are under 0.35 eV/Å and two steps have gained under 0.03 eV.", "check_against_measurements": {"summary": "This method failed its comparison with measurements on such contacts. Against published electron barriers of 28 contacts on ZnO and β-Ga₂O₃, it was 0.57 eV off (root mean square), and 0.28 eV too low on average. The difference between two contacts was 0.75 eV off, which is worse than the 0.25 eV of predicting none, as it makes barriers vary with the metal far more than measured ones do. Compounds and interface energies are unchecked. That comparison came before the search was made to favour stoichiometric faces, and a rerun of most of its cases was still worse than predicting none. The calculated gaps of ZnO and β-Ga₂O₃ are only 2.50 and 4.19 eV, against a measured 3.35 (as quoted in Allen's thesis, University of Canterbury, 2008) and 4.88 (as quoted by Mock et al., Physical Review B 96, 245205, 2017), so hole barriers are probably too low. So these values are this method's, and aren't known to be a real contact's.", "properties": {}}, "notes": ["every interface is clean and at 0 K; the search lets the outer 3 to 4 Å of each crystal mix, which for a reactive metal can take up most or all of the contact, as that may be only 11 Å thick", "the search is short and can miss the lowest arrangement, and the barriers have no image lowering or band bending", "the k-mesh is shifted to leave out the zone's centre, so states at a band's very edge aren't sampled; a negative barrier means that the Fermi level lies in the band, and its size is rough", "VASP supplied the band edges' small steps from the k-mesh to the true extrema, and the spin–orbit shift", "in choosing the cells, any more or less O than a stoichiometric face has was priced at whichever end of the semiconductor's range of chemical potentials favours it least"], "caution": "Some of these results are doubtful; see the notes after them.", "electron_barrier_eV": -0.18, "hole_barrier_eV": 4.81, "hse06_band_gap_eV": 4.62, "interface_energy_J_per_m2": -1.84, "interface_energy_with_no_reservoir_J_per_m2": -0.67, "values_are": "means over the cells", "cells_without_a_result": 0, "barrier_standard_error_eV": 0.32, "barrier_standard_error_is": "from the difference between a cell's two interfaces", "chemical_potentials_against_the_elements_eV": {"Ga": -0.48, "O": -3.13, "Sc": -0.96}, "cells": [{"contact_face": "(010)", "contact_strains_percent": [5.6, -5.0], "area_angstrom2": 64.5, "formula": "Ga85O91Sc22", "electron_barrier_eV": -0.18, "hole_barrier_eV": 4.81, "interface_energy_J_per_m2": -1.84, "rough_electron_barriers_at_the_semiconductors_upper_and_lower_faces_from_the_field_in_its_middle_eV": [-0.5, 0.14], "k_mesh": [4, 4, 1], "largest_force_eV_per_angstrom": 0.055, "relaxation_settled": true, "thickest_mixed_layer_angstrom": 2.2, "contact_atoms": 54, "contact_atoms_over_3.6_angstrom_from_the_semiconductors": 32, "structure_from_the_learned_potential": {"lattice_angstrom": [[0.0, 8.633, 0.0], [-7.476, -4.317, 0.0], [0.383, 2.498, 37.973]], "species": ["Sc", "Sc", "Sc", "Sc", "Ga", "Ga", "Ga", "Ga", "Ga", "Ga", "Ga", "Ga", "O", "Sc", "Sc", "Sc", "Sc", "Sc", "O", "O", "O", "O", "O", "O", "O", "O", "O", "Ga", "Ga", "Ga", "Ga", "Ga", "Ga", "O", "O", "O", "O", "O", "O", "O", "O", "O", "Ga", "Ga", "Ga", "Ga", "Ga", "Ga", "O", "O", "O", "O", "O", "O", "O", "O", "O", "Ga", "Ga", "Ga", "Ga", "Ga", "Ga", "O", "O", "O", "O", "O", "O", "O", "O", "O", "Ga", "Ga", "Ga", "Ga", "Ga", "Ga", "O", "O", "O", "O", "O", "O", "O", "O", "O", "Ga", "Ga", "Ga", "Ga", "Ga", "Ga", "O", "O", "O", "O", "O", "O", "O", "O", "O", "Ga", "Ga", "Ga", "Ga", "Ga", "Ga", "O", "O", "O", "O", "O", "O", "O", "O", "O", "Ga", "Ga", "Ga", "Ga", "Ga", "Ga", "O", "O", "O", "O", "O", "O", "O", "O", "O", "Ga", "Ga", "Ga", "Ga", "Ga", "Ga", "O", "O", "O", "O", "O", "O", "O", "O", "O", "Ga", "Ga", "Ga", "Ga", "Ga", "Sc", "O", "O", "O", "Sc", "O", "O", "O", "O", "O", "Sc", "Sc", "Sc", "O", "Ga", "Ga", "Ga", "Ga", "Ga", "Ga", "Ga", "Ga", "Sc", "Sc", "Sc", "Sc", "Ga", "Ga", "Ga", "Ga", "Ga", "Ga", "Ga", "Ga", "Sc", "Sc", "Sc", "Sc", "Ga", "Ga", "Ga", "Ga", "Ga", "Ga", "Ga", "Ga"], "cartesian_positions_angstrom": [[-6.191, -3.3, -14.538], [-2.432, 3.234, -14.508], [-6.34, 0.942, -14.434], [-2.479, -1.313, -14.44], [-4.995, 3.167, -13.431], [-1.167, 0.83, -13.223], [-1.294, 5.319, -12.949], [-4.971, -1.221, -13.093], [-3.731, 1.036, -12.902], [-7.524, -1.262, -12.705], [-7.287, 3.065, -12.232], [-3.816, 5.191, -12.278], [-3.736, 1.788, -11.148], [-1.93, 2.455, -10.474], [-6.284, -2.825, -10.55], [-6.98, 0.34, -10.436], [-4.935, 2.857, -9.937], [-2.5, 7.146, -9.78], [-0.677, 1.214, -9.603], [-1.155, 4.264, -9.549], [-5.756, -1.161, -9.622], [-5.958, 1.403, -9.015], [-5.778, 4.512, -9.035], [-0.752, 7.041, -8.889], [-3.211, 2.802, -8.874], [-3.242, 0.094, -8.876], [-3.466, 5.762, -8.836], [-0.056, 0.051, -8.179], [-4.999, -0.088, -8.167], [-2.419, 4.35, -8.082], [-7.417, 1.575, -7.531], [-4.918, 5.635, -7.549], [-2.635, 1.421, -7.524], [-6.71, -2.946, -6.882], [-6.566, -0.013, -6.899], [-1.698, 2.957, -6.816], [-1.513, 0.052, -6.772], [-1.673, 5.609, -6.737], [-4.291, -1.342, -6.759], [-6.677, 3.086, -6.726], [-4.311, 1.298, -6.703], [-3.971, 4.275, -6.674], [0.006, 2.878, -5.943], [-2.5, -1.438, -5.914], [-4.984, 2.88, -5.848], [-4.984, -0.006, -5.295], [-7.483, -4.31, -5.298], [-2.485, 4.313, -5.263], [-3.238, -0.129, -4.526], [-0.756, 1.573, -4.526], [-3.463, 2.867, -4.491], [-5.746, 4.204, -4.5], [-3.25, 5.895, -4.514], [-5.97, -1.444, -4.537], [-0.743, 4.185, -4.52], [-5.759, 1.558, -4.509], [-0.981, 7.189, -4.527], [-2.492, 1.439, -3.657], [-4.984, -2.878, -3.657], [0.0, 5.755, -3.657], [0.0, 2.878, -3.064], [-2.492, -1.439, -3.064], [-4.984, 2.878, -3.064], [-6.72, 0.128, -2.24], [-1.736, 2.75, -2.24], [-6.498, -2.878, -2.24], [-1.736, 0.128, -2.24], [-4.228, -1.567, -2.24], [-1.513, 5.755, -2.24], [-4.228, 4.445, -2.24], [-6.72, 2.75, -2.24], [-4.005, 1.439, -2.24], [-4.984, 0.0, -1.417], [-7.476, -4.316, -1.417], [-2.492, 4.316, -1.417], [-2.492, 1.439, -0.823], [-4.984, 5.755, -0.823], [-7.476, 1.439, -0.823], [-0.757, 1.311, 0.0], [-5.741, -1.311, 0.0], [-0.979, 4.316, 0.0], [-3.249, 5.627, 0.0], [-0.757, 7.322, 0.0], [-3.471, 0.0, 0.0], [-5.741, 1.311, 0.0], [-3.249, 3.006, 0.0], [-5.963, 4.316, 0.0], [0.0, 2.878, 0.823], [-2.492, -1.439, 0.823], [-4.984, 2.878, 0.823], [-4.984, 0.0, 1.417], [-7.476, -4.316, 1.417], [-2.492, 4.316, 1.417], [-4.228, 1.567, 2.24], [-6.72, -0.128, 2.24], [-4.005, -1.439, 2.24], [-6.72, -2.75, 2.24], [-1.736, -0.128, 2.24], [-6.498, 2.878, 2.24], [-1.736, 5.884, 2.24], [-4.228, 4.188, 2.24], [-1.513, 2.878, 2.24], [-2.492, 1.439, 3.064], [-4.984, -2.878, 3.064], [0.0, 5.755, 3.064], [0.0, 2.878, 3.657], [-2.492, -1.439, 3.657], [-4.984, 2.878, 3.657], [-5.754, -1.584, 4.511], [-3.229, 0.138, 4.516], [-5.955, 1.44, 4.512], [-0.762, 7.054, 4.514], [-5.748, 4.433, 4.543], [-0.97, 1.442, 4.532], [-3.242, 2.76, 4.531], [-0.752, 4.428, 4.514], [-3.491, 5.771, 4.498], [-4.975, -0.015, 5.212], [-7.491, -4.334, 5.283], [-2.504, 4.35, 5.279], [-2.455, 1.471, 5.913], [-5.03, -2.875, 5.911], [0.017, 5.712, 5.899], [-1.722, 5.591, 6.7], [-3.985, 4.339, 6.753], [-4.19, -1.316, 6.721], [-6.49, -0.03, 6.76], [-6.724, 2.965, 6.777], [-4.206, 1.369, 6.771], [-1.539, -0.016, 6.793], [-6.727, -2.97, 6.864], [-1.695, 2.918, 6.904], [-2.474, 7.117, 7.527], [-4.963, 2.929, 7.54], [-7.445, -1.41, 7.84], [-4.966, 0.021, 7.943], [-0.037, 8.586, 8.079], [-2.432, 4.285, 8.131], [-5.753, 4.177, 8.925], [-3.196, 5.85, 8.972], [-1.042, 7.138, 9.003], [-0.796, 4.221, 9.025], [-5.822, -1.356, 9.086], [-3.463, 2.958, 9.129], [-3.387, -0.094, 9.094], [-5.7, 1.427, 9.168], [-0.664, 1.356, 9.308], [-4.906, 5.76, 9.641], [-2.525, 1.434, 9.725], [-0.024, 5.675, 9.94], [-2.376, 7.096, 10.44], [-5.137, 2.966, 10.466], [-5.054, -0.025, 10.737], [-6.938, 2.863, 11.072], [-4.128, -1.68, 11.224], [-5.158, 4.721, 11.308], [-7.437, -3.797, 11.215], [-3.99, 1.671, 11.322], [-1.932, 0.097, 11.318], [-6.836, 0.192, 11.389], [-1.889, 5.622, 11.585], [-0.678, 2.065, 12.39], [-3.665, 5.428, 12.553], [-0.826, 4.1, 12.58], [-2.577, 1.49, 12.826], [-2.876, 3.576, 13.086], [-3.409, -0.846, 14.553], [-3.33, 3.508, 15.086], [-4.592, -2.929, 15.403], [-4.644, 1.28, 15.236], [0.336, 5.618, 14.908], [-0.938, -0.864, 15.228], [0.373, 1.328, 15.393], [-0.85, 3.508, 15.628], [-5.942, 3.361, 16.669], [-2.195, 1.189, 16.675], [-2.089, 5.735, 16.772], [-5.775, -0.769, 16.78], [-0.865, 3.501, 18.317], [-0.881, -0.844, 18.345], [0.402, 5.645, 18.684], [0.374, 1.31, 18.344], [-4.582, -3.001, 18.259], [-4.588, 1.336, 18.268], [-3.368, -0.822, 18.713], [-3.357, 3.471, 18.618], [-2.117, 5.588, 20.106], [-2.008, 1.37, 20.068], [-5.861, 3.575, 20.071], [-5.925, -0.947, 20.065], [-4.59, 1.348, 22.009], [-4.601, -2.981, 21.868], [-3.359, 3.47, 21.503], [-3.37, -0.802, 21.468], [-0.858, -0.845, 21.849], [-0.86, 3.456, 21.988], [0.383, 1.307, 21.56], [0.414, 5.623, 21.48]]}, "structure_relaxed_in_r2scan": {"lattice_angstrom": [[0.0, 8.633, 0.0], [-7.476, -4.317, 0.0], [0.389, 2.551, 37.866]], "species": ["Sc", "Sc", "Sc", "Sc", "Ga", "Ga", "Ga", "Ga", "Ga", "Ga", "Ga", "Ga", "O", "Sc", "Sc", "Sc", "Sc", "Sc", "O", "O", "O", "O", "O", "O", "O", "O", "O", "Ga", "Ga", "Ga", "Ga", "Ga", "Ga", "O", "O", "O", "O", "O", "O", "O", "O", "O", "Ga", "Ga", "Ga", "Ga", "Ga", "Ga", "O", "O", "O", "O", "O", "O", "O", "O", "O", "Ga", "Ga", "Ga", "Ga", "Ga", "Ga", "O", "O", "O", "O", "O", "O", "O", "O", "O", "Ga", "Ga", "Ga", "Ga", "Ga", "Ga", "O", "O", "O", "O", "O", "O", "O", "O", "O", "Ga", "Ga", "Ga", "Ga", "Ga", "Ga", "O", "O", "O", "O", "O", "O", "O", "O", "O", "Ga", "Ga", "Ga", "Ga", "Ga", "Ga", "O", "O", "O", "O", "O", "O", "O", "O", "O", "Ga", "Ga", "Ga", "Ga", "Ga", "Ga", "O", "O", "O", "O", "O", "O", "O", "O", "O", "Ga", "Ga", "Ga", "Ga", "Ga", "Ga", "O", "O", "O", "O", "O", "O", "O", "O", "O", "Ga", "Ga", "Ga", "Ga", "Ga", "Sc", "O", "O", "O", "Sc", "O", "O", "O", "O", "O", "Sc", "Sc", "Sc", "O", "Ga", "Ga", "Ga", "Ga", "Ga", "Ga", "Ga", "Ga", "Sc", "Sc", "Sc", "Sc", "Ga", "Ga", "Ga", "Ga", "Ga", "Ga", "Ga", "Ga", "Sc", "Sc", "Sc", "Sc", "Ga", "Ga", "Ga", "Ga", "Ga", "Ga", "Ga", "Ga"], "cartesian_positions_angstrom": [[-6.243, -3.365, -14.492], [-2.491, 3.104, -14.464], [-6.29, 0.928, -14.403], [-2.497, -1.287, -14.372], [-5.03, 3.137, -13.288], [-1.178, 0.79, -13.09], [-1.333, 5.24, -12.961], [-4.993, -1.29, -13.043], [-3.753, 0.971, -12.805], [-7.542, -1.304, -12.652], [-7.348, 2.979, -12.192], [-3.84, 5.139, -12.228], [-3.745, 1.742, -11.056], [-1.918, 2.496, -10.488], [-6.306, -2.793, -10.542], [-6.975, 0.347, -10.474], [-4.934, 2.873, -9.938], [-2.485, 7.142, -9.806], [-0.706, 1.267, -9.502], [-1.123, 4.297, -9.488], [-5.759, -1.156, -9.567], [-5.965, 1.409, -8.975], [-5.793, 4.529, -8.984], [-0.778, 7.066, -8.824], [-3.211, 2.824, -8.842], [-3.228, 0.074, -8.84], [-3.452, 5.786, -8.792], [-0.068, 0.068, -8.169], [-4.993, -0.082, -8.18], [-2.409, 4.367, -8.084], [-7.404, 1.576, -7.556], [-4.922, 5.638, -7.561], [-2.628, 1.431, -7.564], [-6.705, -2.954, -6.817], [-6.55, 0.0, -6.84], [-1.707, 2.968, -6.769], [-1.517, 0.07, -6.724], [-1.662, 5.608, -6.699], [-4.294, -1.342, -6.723], [-6.683, 3.069, -6.678], [-4.284, 1.306, -6.674], [-3.982, 4.295, -6.636], [0.006, 2.884, -5.944], [-2.497, -1.432, -5.933], [-4.979, 2.88, -5.851], [-4.985, -0.005, -5.316], [-7.481, -4.306, -5.307], [-2.482, 4.316, -5.279], [-3.246, -0.132, -4.495], [-0.75, 1.572, -4.487], [-3.463, 2.878, -4.458], [-5.751, 4.199, -4.463], [-3.243, 5.894, -4.483], [-5.97, -1.434, -4.5], [-0.749, 4.183, -4.484], [-5.748, 1.556, -4.474], [-0.983, 7.198, -4.493], [-2.492, 1.439, -3.657], [-4.984, -2.878, -3.657], [0.0, 5.755, -3.657], [0.0, 2.878, -3.064], [-2.492, -1.439, -3.064], [-4.984, 2.878, -3.064], [-6.72, 0.128, -2.24], [-1.736, 2.75, -2.24], [-6.498, -2.878, -2.24], [-1.736, 0.128, -2.24], [-4.228, -1.567, -2.24], [-1.513, 5.755, -2.24], [-4.228, 4.445, -2.24], [-6.72, 2.75, -2.24], [-4.005, 1.439, -2.24], [-4.984, 0.0, -1.417], [-7.476, -4.316, -1.417], [-2.492, 4.316, -1.417], [-2.492, 1.439, -0.823], [-4.984, 5.755, -0.823], [-7.476, 1.439, -0.823], [-0.757, 1.311, 0.0], [-5.741, -1.311, 0.0], [-0.979, 4.316, 0.0], [-3.249, 5.627, 0.0], [-0.757, 7.322, 0.0], [-3.471, 0.0, 0.0], [-5.741, 1.311, 0.0], [-3.249, 3.006, 0.0], [-5.963, 4.316, 0.0], [0.0, 2.878, 0.823], [-2.492, -1.439, 0.823], [-4.984, 2.878, 0.823], [-4.984, 0.0, 1.417], [-7.476, -4.316, 1.417], [-2.492, 4.316, 1.417], [-4.228, 1.567, 2.24], [-6.72, -0.128, 2.24], [-4.005, -1.439, 2.24], [-6.72, -2.75, 2.24], [-1.736, -0.128, 2.24], [-6.498, 2.878, 2.24], [-1.736, 5.884, 2.24], [-4.228, 4.188, 2.24], [-1.513, 2.878, 2.24], [-2.492, 1.439, 3.064], [-4.984, -2.878, 3.064], [0.0, 5.755, 3.064], [0.0, 2.878, 3.657], [-2.492, -1.439, 3.657], [-4.984, 2.878, 3.657], [-5.748, -1.583, 4.486], [-3.236, 0.137, 4.489], [-5.96, 1.435, 4.486], [-0.755, 7.061, 4.49], [-5.752, 4.437, 4.512], [-0.975, 1.435, 4.504], [-3.238, 2.754, 4.499], [-0.754, 4.433, 4.488], [-3.487, 5.762, 4.469], [-4.978, -0.014, 5.237], [-7.487, -4.33, 5.308], [-2.502, 4.341, 5.291], [-2.455, 1.467, 5.92], [-5.029, -2.879, 5.919], [0.015, 5.709, 5.914], [-1.733, 5.605, 6.674], [-3.991, 4.323, 6.712], [-4.194, -1.312, 6.696], [-6.488, -0.036, 6.741], [-6.716, 2.962, 6.763], [-4.217, 1.355, 6.736], [-1.535, -0.018, 6.772], [-6.736, -2.986, 6.828], [-1.69, 2.942, 6.85], [-2.484, 7.125, 7.542], [-4.951, 2.917, 7.56], [-7.45, -1.434, 7.875], [-4.977, 0.021, 7.962], [-0.03, 8.575, 8.108], [-2.438, 4.287, 8.127], [-5.733, 4.179, 8.904], [-3.212, 5.845, 8.926], [-1.048, 7.132, 8.976], [-0.796, 4.236, 8.984], [-5.824, -1.36, 9.051], [-3.457, 2.94, 9.066], [-3.379, -0.085, 9.059], [-5.7, 1.425, 9.151], [-0.656, 1.376, 9.27], [-4.904, 5.776, 9.66], [-2.515, 1.434, 9.749], [-0.033, 5.654, 9.967], [-2.354, 7.11, 10.442], [-5.15, 2.987, 10.474], [-5.015, 0.005, 10.796], [-6.945, 2.861, 11.042], [-4.117, -1.699, 11.155], [-5.164, 4.733, 11.311], [-7.424, -3.783, 11.318], [-3.965, 1.722, 11.292], [-1.932, 0.128, 11.27], [-6.829, 0.143, 11.325], [-1.857, 5.627, 11.517], [-0.692, 2.082, 12.372], [-3.646, 5.455, 12.576], [-0.8, 4.136, 12.595], [-2.572, 1.54, 12.879], [-2.858, 3.62, 13.042], [-3.434, -0.825, 14.526], [-3.345, 3.523, 15.084], [-4.606, -2.923, 15.38], [-4.659, 1.298, 15.272], [0.325, 5.61, 14.784], [-0.95, -0.868, 15.146], [0.348, 1.328, 15.329], [-0.864, 3.524, 15.604], [-5.983, 3.412, 16.654], [-2.15, 1.213, 16.696], [-2.071, 5.755, 16.768], [-5.822, -0.77, 16.751], [-0.891, 3.488, 18.305], [-0.896, -0.851, 18.369], [0.4, 5.631, 18.659], [0.368, 1.294, 18.26], [-4.577, -3.003, 18.215], [-4.598, 1.349, 18.192], [-3.39, -0.813, 18.677], [-3.378, 3.456, 18.638], [-2.118, 5.608, 20.08], [-1.977, 1.34, 20.047], [-5.914, 3.596, 20.033], [-5.958, -0.983, 20.028], [-4.599, 1.34, 21.971], [-4.62, -2.988, 21.84], [-3.374, 3.464, 21.53], [-3.4, -0.808, 21.424], [-0.874, -0.846, 21.852], [-0.872, 3.446, 21.915], [0.368, 1.3, 21.622], [0.407, 5.614, 21.468]]}}], "notes_on_the_results": {"notes": ["in cell 1 one or more of the contact's atoms have at least four O neighbours, as in their oxide, which the mixed layer's thickness can miss; the barrier is that of this reacted interface", "at electron barriers under 0.27 eV the Fermi level is inside r²SCAN's own conduction band, whose electrons may hold the barrier up", "in its cell the two crystals have mixed, so the interface isn't abrupt: the barrier there is that of the mixed layer found, and not of the contact's own crystal and face, and the interface energy includes the heat of that reaction, as far as this thin cell and short search let it go", "the search could add or remove atoms at the chemical potentials given, as if from a reservoir, and the interface energy includes what that gained; had the two crystals been their only source, with pure elements left over, the same cells would give −0.67 J/m², or less if those elements reacted in turn"]}, "run_times": ["structure search with the learned potential PET-MAD (198 atoms): 1,191 s on 16 vCPUs (AMD EPYC).", "r²SCAN relaxation in our DFT code (198 atoms): 347 s on 16 vCPUs (Intel Xeon).", "r²SCAN single point in our DFT code (198 atoms): 1,882 s on 16 vCPUs (Intel Xeon)."]}